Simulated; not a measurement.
{"formula": "YMnGaO5", "space_group": "Pbam", "property": "refractive index and optical absorption", "method": {"name": "r²SCAN+U by independent particles, moved to HSE06's gap, without excitons, local fields, phonons or spin–orbit coupling", "program": "dft", "known_error": "We have no test on magnets, and in our tests on 54 other crystals with direct gaps over 1.2 eV, it missed the refractive index measured below the gap by 3% on average."}, "notes": ["In a magnet one shift for all transitions is crude, and those within an ion's own shell, which colour many such crystals, are missing.", "The onsets share the error of HSE06's gap. In our tests on 44 magnetic insulators of 3d metals, HSE06 missed the measured gap, mostly an edge of absorption, by 0.7 eV on average, and was usually too wide.", "The remaining notes are on the crystal's structure and ground state.", "In our tests on oxides, the gap in r²SCAN with a U missed measured ones by 0.5 eV on average, and was about as often too wide as too narrow.", "r²SCAN+U can choose the wrong magnetic order, or give one to a crystal that really has none."], "caution": "The crystal's structure or ground state is in some doubt; see the notes after the results.", "values": {"refractive_index_at_long_wavelengths": 2.15, "electronic_permittivity": 4.63, "refractive_index_at_589_nm": 2.23, "refractive_index_at_589_nm_by_polarisation": {"along a": 2.14, "along b": 2.29, "along c": 2.25}, "birefringence_at_long_wavelengths": 0.127, "birefringence_at_589_nm": 0.151, "abbe_number": 20, "onset_of_direct_absorption_at_1_per_μm_eV": 3.77, "onset_above_band_gap_eV": 0.39, "onset_of_direct_absorption_at_10_per_μm_eV": 4.16, "direct_absorption_at_589_nm_per_μm": 0, "efficiency_of_an_ideal_solar_cell_0.5_μm_thick_by_direct_absorption_percent": 0.3}, "structure": {"cell": {"a": 7.269, "b": 8.466, "c": 5.672}, "sites": [["Y", "4g", 0.1339, 0.3311, 0], ["Mn", "4e", 0, 0, 0.2516], ["Ga", "4h", 0.1081, 0.646, 0.5], ["O", "4f", 0, 0.5, 0.2719], ["O", "4g", 0.1604, 0.057, 0], ["O", "4h", 0.1508, 0.0697, 0.5], ["O", "8i", 0.106, 0.7948, 0.2438]], "relaxed_in": "r²SCAN+U (U = 1.7 eV on Mn)", "starting_structure": "a calculated one from the Materials Project"}, "ground_state": {"method": "r²SCAN+U", "program": "dft", "energy_above_hull_meV_per_atom": 0, "magnetic_order": "ferromagnetic", "kind_of_order_is_decided_in_this_method": false}, "notes_on_the_results": {"notes": ["Every transition is moved up by 1.17 eV, which makes the least direct gap 3.48 eV, as in HSE06. The band gap in HSE06 is 3.38 eV, and without phonons nothing is absorbed between the two.", "The transition across r²SCAN+U's least direct gap, at Γ, is forbidden or nearly so: its Kane energy 2|p|²/m is under 0.01 eV. The first transition at that point whose mean Kane energy is 1 eV or more lies 1.07 eV higher.", "Some polarisation reaches 1 per μm at 3.74 eV, and at 3.93 eV all of them do, a spread of 0.19 eV. By axis, it is first reached at 3.89 eV along a, 3.74 eV along b and 3.93 eV along c.", "Up to 10 eV, the mean ε₂, smoothed, has peaks of 4.7 at 5.1 eV, 4.4 at 6.4 eV and 3.9 at 8.1 eV.", "The remaining notes are on the crystal's structure and ground state.", "The magnetic order is undecided, since the lowest states are too close to rank with confidence.", "The gap depends on the order: in r²SCAN+U and on the same k-points, another state, with opposed spins and no net moment, has a gap that is 0.26 eV wider."]}, "run_times": {"this_property": ["HSE06 single point with band energies (32 atoms, 24 k-points, bands at 6 k-points, spin-polarised): 86 s on 16 vCPUs (AMD EPYC).", "r²SCAN+U single point with independent-particle optics, 2 runs (32 atoms, 128 k-points, spin-polarised): 95 s (1 k-point for the optics, 83 empty bands) and 20 min (122 empty bands) on 16 vCPUs (AMD EPYC).", "Together these used 6.1 vCPU-hours."]}}